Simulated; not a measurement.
{"formula": "GaAs", "space_group": "P6_3mc", "property": "band gap", "method": {"name": "HSE06, without phonons or spin–orbit coupling, but for the values that name the coupling", "program": "dft", "known_error": "In our tests on 150 semiconductors to which it gave 1 to 4 eV, HSE06 missed the measured gap by 0.3 eV on average, and was up to about 1 eV too narrow in ionic ones."}, "notes": ["The change that spin–orbit coupling makes to the gap is from HSE06 made self-consistent with it.", "In our tests on 16 gaps under 4 eV, HSE06 with the coupling was 0.2 eV narrower than measured on average, and it can be 1 eV narrower in an ionic crystal."], "values": {"band_gap_eV": 1.35, "gap_type": "direct", "valence_top_at": "Γ", "conduction_bottom_at": "Γ", "least_direct_gap_eV": 1.35, "band_gap_with_spin_orbit_eV": 1.23, "least_direct_gap_with_spin_orbit_eV": 1.23}, "measured": ["Measured on GaAs (phase not stated): band gap 1.43 eV (low-temperature grown).", "Measured on GaAs (F-43m): band gap 1.43 eV (bulk).", "Measured on GaAs (zincblende, F-43m): band gap 1.42 eV (298 K).", "Measured on GaAs (sphalerite, F-43m): band gap 1.43 eV (at Γ).", "Measured on GaAs (F-43m): band gap 1.42 eV (300 K, bulk).", "Measured on GaAs (zincblende, F-43m): band gap 1.43 eV."], "structure": {"cell": {"a": 3.994, "c": 6.587}, "sites": [["Ga", "2b", "1/3", "2/3", 0], ["As", "2b", "1/3", "2/3", 0.3739]], "relaxed_in": "r²SCAN", "starting_structure": "a calculated one from the Open Quantum Materials Database"}, "ground_state": {"method": "r²SCAN", "program": "dft", "energy_above_hull_meV_per_atom": 11, "band_gap_eV": 0.97, "magnetic_order": "none"}, "notes_on_the_results": {"notes": ["The remaining notes are on the crystal's structure and ground state.", "The crystal lies 11 meV per atom above another structure of this formula, a measured one (COD 9008845) in space group F-43m."]}, "run_times": {"this_property": ["HSE06 single point with band energies (4 atoms, 196 k-points, bands at 1 k-point): 15 s on 16 vCPUs (AMD EPYC).", "r²SCAN+SOC single point with band energies (4 atoms, 196 k-points, with a search for the band edges): 10 s on 16 vCPUs (AMD EPYC).", "HSE06+SOC single point (4 atoms, 196 k-points): 53 s on 16 vCPUs (AMD EPYC).", "Together these used 21 vCPU-minutes."]}}